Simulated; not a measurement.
{"formula": "RbLiZrSe3", "space_group": "P2_1/m", "property": "electric field gradients and quadrupole couplings", "method": {"name": "r²SCAN+rVV10", "program": "dft", "known_error": "In our tests on 74 crystals, 83 quadrupole couplings of various elements lay typically 10% from the measured ones, and within 25% four times in five, though small ones can be far off."}, "notes": ["The gradients are for atoms at rest. Vzz is the tensor's principal value of largest size. A coupling is the size of eQVzz/h, for the isotope's tabulated quadrupole moment Q (Stone, IAEA, INDC(NDS)-0833, 2021). A site's number counts its element's sites in the structure's order.", "The remaining notes are on the crystal's structure and ground state.", "The gap in r²SCAN+rVV10 is typically 20 to 30% too narrow, by our tests."], "caution": "Some of these results are doubtful; see the notes after them.", "structure": {"cell": {"a": 8.956, "b": 3.985, "c": 9.611, "beta": 110}, "sites": [["Rb", "2e", 0.2208, 0.25, 0.2606], ["Li", "2e", 0.0763, 0.25, 0.6016], ["Zr", "2e", 0.6803, 0.25, 0.1553], ["Se", "2e", 0.1278, 0.25, 0.8735], ["Se", "2e", 0.5322, 0.25, 0.8505], ["Se", "2e", 0.7806, 0.25, 0.4433]], "relaxed_in": "r²SCAN+rVV10", "starting_structure": "a calculated one from the Alexandria database"}, "values": {"sites": {"Rb": {"Vzz_1e21_V_per_m2": -2.83, "asymmetry": 0.73, "isotope": "87Rb", "quadrupole_coupling_size_MHz": 9.12, "highest_NQR_line_MHz": 4.95}, "Li": {"Vzz_1e21_V_per_m2": 0.024, "asymmetry": 0.3, "Vzz_axis": "at 85° to its shortest bond (to Se)", "isotope": "7Li", "quadrupole_coupling_size_MHz": 0.023, "highest_NQR_line_MHz": 0.012}, "Zr": {"Vzz_1e21_V_per_m2": -3.54, "asymmetry": 0.28, "isotope": "91Zr", "quadrupole_coupling_size_MHz": 15.1, "highest_NQR_line_MHz": 4.45}, "Se1": {"Vzz_1e21_V_per_m2": 3.17, "asymmetry": 0.89}, "Se2": {"Vzz_1e21_V_per_m2": 3.24, "asymmetry": 0.74}, "Se3": {"Vzz_1e21_V_per_m2": 3.11, "asymmetry": 0.7}}}, "ground_state": {"method": "r²SCAN+rVV10", "program": "dft", "energy_above_hull_meV_per_atom": 0, "magnetic_order": "none"}, "notes_on_the_results": {"notes": ["Where the asymmetry is near 1, Vzz's sign and axis say little."]}, "run_times": {"this_property": ["r²SCAN+rVV10 single point with electric field gradients (12 atoms, 120 k-points): 16 s on 16 vCPUs (Intel Xeon)."]}}